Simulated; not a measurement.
{"formula": "Rb2BaPa2O7", "space_group": "I4/mmm", "property": "spin–orbit splittings at the band edges", "method": {"name": "r²SCAN with spin–orbit coupling", "program": "dft", "known_error": "In our tests on 11 semiconductors with no atom heavier than tellurium, r²SCAN's split-off energies were typically 5% under the measured ones (in Carrier and Wei, arXiv:cond-mat/0403409), while its gaps are usually too narrow, and its spin splittings have had only one test against measurement (Sakano et al., arXiv:1205.3005)."}, "notes": ["The bands, and so the gap, were made self-consistent with spin–orbit coupling, with no atom moved.", "The crystal has an inversion, which with time reversal keeps every level twofold, so no band's spins are split.", "Coordinates of k are in the reciprocal axes of the conventional cell.", "The remaining notes are on the crystal's structure and ground state.", "Few compounds of Pa have been made, so a missing competing phase is likelier than usual.", "Where empty 5f levels set the gap, that in r²SCAN can be far narrower than a hybrid functional's, and we haven't tested it against measurement.", "With spin–orbit coupling a gap in r²SCAN is usually too narrow, so it needn't be nearer the real one than the gap without."], "structure": {"cell": {"a": 4.419, "c": 23.03}, "sites": [["Rb", "4e", 0, 0, 0.1938], ["Ba", "2a", 0, 0, 0], ["Pa", "4e", 0, 0, 0.4035], ["O", "2b", 0, 0, 0.5], ["O", "4e", 0, 0, 0.3162], ["O", "8g", 0, 0.5, 0.0858]], "relaxed_in": "r²SCAN", "starting_structure": "a calculated one from the Alexandria database"}, "values": {"r²SCAN_gap_without_the_coupling_eV": 3.48, "r²SCAN_gap_with_the_coupling_eV": 3.03, "valence_top_at": "zone-boundary point k = (0, 0, 1)", "conduction_bottom_at": "zone-boundary point k = (0.5, 0.5, 0)", "valence_spin_splitting_meV": 0, "valence_spin_splitting_coefficient_α_eV_Å": 0, "conduction_spin_splitting_meV": 0, "conduction_spin_splitting_coefficient_α_eV_Å": 0}, "ground_state": {"method": "r²SCAN", "program": "dft", "energy_above_hull_meV_per_atom": 0, "magnetic_order": "none"}, "notes_on_the_results": {"notes": ["Without the coupling, neither edge is a threefold level that lies clear of the other bands, so no split-off energy is given."]}, "run_times": {"this_property": ["r²SCAN+SOC single point with band energies (12 atoms, 49 k-points, with a search for the band edges over many further k-points): 9 s on 16 vCPUs (AMD EPYC)."]}}